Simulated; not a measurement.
{"material": "amorphous SiO₂/largely crystalline HfO₂ with an oxide layer of 75% Y and 25% Nb", "family": "dipole layers between amorphous silica and largely crystalline hafnia", "design": {"dopant": "Nb", "codopant": "Y", "share": 75}, "added_cations_1e14_per_cm2": {"Nb": 1.81, "Y": 5.44}, "method": "Learned potentials made this structure. NEP89 quenched the two films, and PET-MAD relaxed them, and then, with every mass set to 25 u, melted the middle of the stack at 5000 K, held it at 3200 K for 4.5 ps, cooled it to 1400 K in 9 ps and then to 100 K, and relaxed it. r²SCAN at 500 eV (PAW, Γ point, dipole correction) then relaxed it for up to 12 steps, towards 0.12 eV/Å. Atoms tagged 0 stayed where the potentials put them, and those tagged 2 moved as one body. The undoped stacks' and crystalline oxides' values were calculated beforehand in the DFT code, with the same PAW files. A threshold shift is the vacuum step of a blank, which is the same stack with a layer of HfO₂, less this stack's.", "check_against_measurements": "This method missed its check: for six elements, differences between mean shifts were 0.32 V off, where 0.25 was allowed and predicting no change gives 0.44. That supports a large change's direction, and not its size. The other quantities are unchecked. No measured shift was compared for Nb. Measured with Y alone, in other stacks: −0.14 V for 0.1 nm of its oxide, and −0.22 V for 0.7 nm (Zheng et al., IEEE Transactions on Electron Devices, 2022).", "limits": "There is no silicon channel, gate metal or fixed charge, and the layer was put at the interface by hand. The potentials have no explicit long-range electrostatics. PET-MAD's energies favour large dipoles more than r²SCAN's do, so it probably exaggerates differences between layers. The slab's free faces can set its gap. The melt's height is fixed by an assumed volume for each oxide, which the added thickness mostly repeats.", "note": "This is one small glass. Its step scatters from glass to glass by 0.6 to 1.2 V, depending on the layer, so only the mean of many is a prediction. A state's shares are as the DFT code divides it among the atoms, and another division would give other shares.", "zero_of_the_shifts": "The blank only adds HfO₂ to HfO₂, which should shift nothing, yet its vacuum step lies 0.26 ± 0.05 V from that of the stack with no layer, for an unknown cause. So the zero of these shifts is unsure by about that much, and those from the blank were mostly more negative than the measured ones.", "threshold_shift_of_all_cells_V": {"mean": -0.374, "standard_error": 0.071, "cells": 128, "mean_from_the_stack_with_no_layer": -0.109}, "r2SCAN": {"vacuum_step_hafnia_less_silica_eV": -0.803, "slab_gap_eV": 4.371, "highest_filled_state_shares": {"O": 0.94, "Si": 0.0, "Hf": 0.03, "Nb": 0.02, "Y": 0.01}, "lowest_empty_state_shares": {"O": 0.4, "Si": 0.01, "Hf": 0.09, "Nb": 0.42, "Y": 0.07}, "threshold_shift_V": -0.367, "largest_force_left_eV_per_angstrom": 0.109, "dopants": {"Nb": {"effective_coordination_number": 4.18, "oxygen_bond_angstrom": 1.866, "share_of_its_oxygens_on_Si": 0.0, "share_of_its_oxygens_on_Hf": 0.56}, "Y": {"effective_coordination_number": 5.22, "oxygen_bond_angstrom": 2.238, "share_of_its_oxygens_on_Si": 0.17, "share_of_its_oxygens_on_Hf": 0.7}}, "Si_O_Si_bridges": 46, "oxygens_on_one_Si": 4, "O_O_bonds": 0}, "structure_from_the_learned_potentials": {"cell_angstrom": [10.5, 10.5, 29.0], "elements": "O O O O O Si Si O O O O O O O Si O O Si O O O Si Si Si Si O O Si O O O Si O Si O O O O O O O Si O O O Si O Si O O Si Si O O Si O Si O O Si Si O O O Si O Si O O Si O Si Hf Hf Hf Hf Hf O O O O Hf O O Hf O Hf Hf Hf O O O O Hf O Hf O O O O O O O O O O O O O O O Hf Hf O Hf O Hf O O O Hf O Hf O O O O Hf O Hf O Hf Hf Hf O O O O O O O O O Hf O O O Nb Y O O O Nb O O O O Y Y Y O O Y Y O O", "tags": "1110111100111110000111101000101100000110110110000100000100101100011000012121212121222121221112221112222122112112122122121111221111112122122122111111111111111111111111", "positions_angstrom": [[5.376, 10.123, 10.963], [2.016, 7.427, 10.136], [2.369, 4.809, 9.803], [6.349, 4.383, 5.571], [6.878, 9.014, 9.043], [2.726, 6.088, 10.744], [1.314, 4.3, 12.613], [4.289, 6.35, 10.913], [3.03, 7.819, 5.924], [0.044, 4.913, 8.302], [10.248, 0.25, 9.809], [5.159, 3.121, 12.075], [7.998, 10.141, 11.205], [6.554, 5.198, 11.335], [3.903, 9.997, 11.682], [4.617, 9.996, 6.092], [5.6, 1.878, 5.578], [1.66, 4.864, 8.358], [2.139, 3.711, 7.326], [1.8, 5.855, 12.087], [6.509, 7.827, 11.341], [6.493, 3.583, 11.289], [2.451, 8.788, 9.238], [7.954, 4.515, 5.836], [5.904, 6.482, 10.659], [3.749, 8.804, 8.273], [10.024, 2.492, 7.257], [2.183, 3.877, 5.705], [6.423, 2.949, 9.79], [4.959, 3.397, 7.651], [10.356, 9.403, 12.17], [9.363, 2.958, 11.29], [3.728, 3.622, 5.275], [8.817, 10.15, 5.972], [9.662, 0.844, 5.24], [1.021, 2.878, 5.11], [1.15, 9.013, 8.27], [2.533, 3.344, 12.097], [6.279, 6.477, 9.09], [2.187, 6.271, 7.763], [7.902, 3.185, 11.953], [3.774, 2.432, 11.553], [5.723, 0.973, 8.05], [9.644, 8.26, 9.62], [2.807, 9.761, 10.47], [6.803, 7.678, 8.123], [1.872, 5.429, 5.296], [10.202, 9.527, 8.754], [5.679, 7.827, 6.954], [3.567, 0.988, 12.23], [5.149, 3.364, 6.023], [10.038, 2.383, 5.63], [9.385, 9.998, 7.473], [8.171, 4.303, 7.451], [5.798, 0.552, 6.468], [3.961, 2.243, 9.907], [9.48, 3.697, 8.199], [8.848, 3.365, 5.09], [9.799, 1.526, 11.895], [4.233, 8.568, 6.759], [6.734, 9.315, 10.637], [9.219, 3.106, 9.675], [7.244, 10.468, 6.089], [8.555, 5.945, 5.319], [9.135, 7.288, 6.038], [10.477, 4.062, 11.701], [5.238, 2.339, 8.858], [8.223, 7.359, 7.397], [0.26, 7.228, 6.216], [1.817, 6.752, 6.252], [8.934, 8.699, 5.237], [9.608, 0.023, 11.305], [1.026, 1.373, 23.474], [7.871, 1.361, 19.186], [3.621, 3.124, 22.389], [7.864, 6.538, 18.438], [8.869, 6.624, 22.366], [3.989, 6.51, 20.201], [2.504, 4.872, 22.094], [1.183, 3.229, 20.013], [7.749, 4.874, 22.081], [2.538, 3.436, 18.473], [4.992, 3.128, 23.863], [7.434, 10.118, 23.899], [6.286, 1.372, 23.485], [3.912, 4.99, 18.103], [3.622, 6.625, 22.386], [4.884, 1.429, 19.6], [8.867, 10.123, 22.365], [2.178, 3.121, 23.91], [6.658, 6.587, 20.016], [1.41, 5.262, 18.534], [9.374, 6.603, 20.173], [6.286, 4.873, 23.483], [10.236, 3.123, 23.841], [1.03, 4.871, 23.476], [1.409, 6.829, 16.199], [9.82, 1.373, 18.19], [1.379, 3.271, 16.798], [5.031, 1.38, 21.904], [5.031, 8.374, 21.902], [7.435, 6.624, 23.897], [2.177, 6.624, 23.903], [9.111, 10.275, 20.215], [7.75, 8.373, 22.078], [10.278, 1.377, 21.884], [4.389, 0.24, 17.956], [9.132, 2.975, 20.196], [10.279, 8.377, 21.886], [8.885, 6.63, 12.769], [1.164, 10.026, 20.072], [6.288, 8.371, 23.481], [10.28, 8.555, 19.842], [7.434, 3.125, 23.899], [1.03, 8.374, 23.474], [3.868, 8.271, 18.114], [3.619, 10.127, 22.386], [4.99, 10.127, 23.858], [9.297, 6.787, 15.712], [2.176, 10.124, 23.907], [2.842, 6.662, 17.681], [6.442, 2.737, 19.547], [0.358, 1.389, 19.877], [7.305, 0.844, 17.345], [10.237, 6.625, 23.84], [4.99, 6.625, 23.862], [1.515, 9.725, 16.772], [2.614, 9.806, 18.597], [5.364, 2.668, 15.28], [5.257, 5.01, 19.748], [3.875, 3.22, 20.21], [10.28, 4.707, 19.708], [8.867, 3.124, 22.366], [7.385, 9.633, 16.424], [2.503, 1.376, 22.091], [10.278, 4.872, 21.888], [1.997, 1.338, 18.491], [2.505, 8.377, 22.093], [5.029, 4.878, 21.903], [9.28, 5.063, 17.988], [10.234, 10.129, 23.84], [7.75, 1.373, 22.088], [2.874, 1.166, 15.53], [0.083, 8.33, 16.648], [1.3, 7.984, 18.594], [0.898, 4.347, 14.14], [6.438, 0.082, 19.81], [4.542, 1.299, 16.189], [0.776, 1.218, 16.475], [5.519, 10.156, 15.598], [4.337, 2.633, 17.68], [6.872, 5.383, 14.76], [7.988, 6.749, 14.355], [6.784, 8.171, 17.668], [6.492, 5.151, 17.962], [4.101, 6.525, 15.939], [3.891, 8.921, 12.873], [5.305, 4.611, 16.256], [0.281, 4.999, 16.145], [4.668, 8.31, 14.774], [6.924, 8.275, 14.653], [9.357, 9.736, 15.84], [10.378, 7.462, 11.41], [5.452, 8.529, 19.67], [3.805, 10.145, 20.29], [9.246, 8.235, 18.13]]}, "structure_after_r2SCAN": {"cell_angstrom": [10.5, 10.5, 29.0], "elements": "O O O O O Si Si O O O O O O O Si O O Si O O O Si Si Si Si O O Si O O O Si O Si O O O O O O O Si O O O Si O Si O O Si Si O O Si O Si O O Si Si O O O Si O Si O O Si O Si Hf Hf Hf Hf Hf O O O O Hf O O Hf O Hf Hf Hf O O O O Hf O Hf O O O O O O O O O O O O O O O Hf Hf O Hf O Hf O O O Hf O Hf O O O O Hf O Hf O Hf Hf Hf O O O O O O O O O Hf O O O Nb Y O O O Nb O O O O Y Y Y O O Y Y O O", "tags": "1110111100111110000111101000101100000110110110000100000100101100011000012121212121222121221112221112222122112112122122121111221111112122122122111111111111111111111111", "positions_angstrom": [[5.397, 10.141, 10.893], [2.125, 7.425, 10.126], [2.394, 4.814, 9.788], [6.349, 4.383, 5.571], [6.899, 9.019, 9.026], [2.788, 6.064, 10.749], [1.294, 4.26, 12.537], [4.347, 6.296, 10.94], [3.03, 7.819, 5.924], [0.044, 4.913, 8.302], [10.254, 0.257, 9.794], [5.112, 3.196, 12.0], [8.021, 10.153, 11.194], [6.646, 5.195, 11.297], [3.921, 10.037, 11.606], [4.617, 9.996, 6.092], [5.6, 1.878, 5.578], [1.66, 4.864, 8.358], [2.139, 3.711, 7.326], [1.842, 5.814, 12.08], [6.542, 7.838, 11.326], [6.501, 3.587, 11.273], [2.46, 8.806, 9.224], [7.954, 4.515, 5.836], [5.953, 6.475, 10.664], [3.749, 8.804, 8.273], [10.024, 2.492, 7.257], [2.183, 3.877, 5.705], [6.425, 2.94, 9.778], [4.959, 3.397, 7.651], [10.419, 9.437, 12.138], [9.346, 2.959, 11.272], [3.728, 3.622, 5.275], [8.817, 10.15, 5.972], [9.662, 0.844, 5.24], [1.021, 2.878, 5.11], [1.15, 9.013, 8.27], [2.485, 3.297, 12.006], [6.277, 6.484, 9.084], [2.187, 6.271, 7.763], [7.885, 3.124, 11.943], [3.765, 2.448, 11.484], [5.723, 0.973, 8.05], [9.64, 8.264, 9.595], [2.792, 9.815, 10.426], [6.803, 7.678, 8.123], [1.872, 5.429, 5.296], [10.202, 9.527, 8.754], [5.679, 7.827, 6.954], [3.601, 1.015, 12.174], [5.149, 3.364, 6.023], [10.038, 2.383, 5.63], [9.385, 9.998, 7.473], [8.171, 4.303, 7.451], [5.798, 0.552, 6.468], [3.948, 2.237, 9.851], [9.48, 3.697, 8.199], [8.848, 3.365, 5.09], [9.834, 1.546, 11.882], [4.233, 8.568, 6.759], [6.761, 9.323, 10.62], [9.198, 3.092, 9.659], [7.244, 10.468, 6.089], [8.555, 5.945, 5.319], [9.135, 7.288, 6.038], [10.455, 4.087, 11.632], [5.245, 2.337, 8.846], [8.223, 7.359, 7.397], [0.26, 7.228, 6.216], [1.817, 6.752, 6.252], [8.934, 8.699, 5.237], [9.631, 0.042, 11.299], [1.648, 2.08, 22.964], [8.478, 1.998, 18.576], [4.243, 3.831, 21.879], [8.435, 7.214, 17.919], [9.491, 7.33, 21.856], [4.576, 7.317, 19.659], [3.126, 5.579, 21.584], [1.76, 3.907, 19.588], [8.371, 5.581, 21.571], [3.125, 4.11, 18.089], [5.614, 3.835, 23.352], [8.056, 10.825, 23.389], [6.908, 2.079, 22.975], [4.423, 5.678, 17.752], [4.244, 7.332, 21.876], [5.504, 2.098, 19.109], [9.489, 10.83, 21.855], [2.8, 3.828, 23.4], [7.248, 7.322, 19.514], [1.869, 5.926, 18.068], [9.956, 7.3, 19.656], [6.908, 5.58, 22.972], [10.858, 3.83, 23.331], [1.652, 5.578, 22.966], [1.762, 7.472, 15.741], [10.424, 2.183, 17.605], [2.163, 4.076, 16.332], [5.653, 2.087, 21.394], [5.653, 9.081, 21.392], [8.057, 7.33, 23.387], [2.799, 7.331, 23.393], [9.736, 11.011, 19.664], [8.372, 9.08, 21.568], [10.9, 2.084, 21.374], [5.001, 0.88, 17.47], [9.715, 3.632, 19.705], [10.901, 9.084, 21.376], [9.128, 6.683, 12.594], [1.752, 10.737, 19.542], [6.91, 9.078, 22.971], [10.89, 9.248, 19.325], [8.056, 3.832, 23.389], [1.652, 9.081, 22.964], [4.332, 8.985, 17.213], [4.241, 10.834, 21.875], [5.612, 10.834, 23.347], [9.542, 7.268, 15.514], [2.798, 10.831, 23.396], [3.28, 7.289, 17.217], [7.065, 3.354, 18.926], [0.925, 2.076, 19.342], [7.89, 1.412, 16.762], [10.859, 7.332, 23.33], [5.612, 7.332, 23.352], [1.781, 10.506, 16.338], [3.144, 10.52, 18.027], [5.934, 3.242, 14.79], [5.839, 5.781, 19.269], [4.522, 3.903, 19.739], [10.819, 5.364, 19.278], [9.489, 3.831, 21.856], [7.782, 10.207, 15.83], [3.125, 2.083, 21.581], [10.9, 5.579, 21.378], [2.59, 2.051, 17.993], [3.127, 9.084, 21.583], [5.651, 5.585, 21.393], [9.75, 5.609, 17.595], [10.856, 10.836, 23.329], [8.372, 2.08, 21.578], [3.429, 1.769, 15.054], [0.487, 9.04, 16.047], [1.952, 8.656, 18.191], [0.9, 4.16, 14.076], [7.043, 0.738, 19.281], [5.113, 1.905, 15.697], [1.403, 2.133, 15.837], [5.982, 10.771, 15.027], [4.899, 3.286, 17.187], [7.263, 5.72, 14.504], [8.25, 7.139, 14.129], [7.287, 8.822, 17.179], [6.99, 5.876, 17.493], [4.409, 6.895, 15.491], [3.904, 8.983, 12.795], [5.686, 5.106, 15.915], [0.686, 5.589, 15.886], [4.902, 8.815, 14.69], [7.106, 8.622, 14.295], [9.626, 10.072, 15.064], [10.545, 7.522, 11.322], [5.986, 9.232, 19.1], [4.376, 10.791, 19.747], [9.817, 8.961, 17.634]]}, "run_times": ["melt and quench of 2 cells with the learned potential PET-MAD, 64 runs (166 atoms): 2,129 to 5,341 s each on 4 vCPUs (AMD EPYC, Intel Xeon).", "r²SCAN relaxation, 128 runs (166 atoms): 112 to 781 s each on 16 vCPUs (AMD EPYC, Intel Xeon).", "HSE06 single point, 4 runs (166 atoms): 390 to 720 s each on 16 vCPUs (AMD EPYC, Intel Xeon)."]}